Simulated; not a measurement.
{"formula": "Li4MnTi3S8", "space_group": "R-3m", "property": "Bader charges", "method": {"name": "r²SCAN, with Bader's analysis of the density", "program": "our DFT code", "known_error": "In our tests on over 100 crystals, our DFT code's and VASP's mean charges of an element differed by 0.01 e in the median, and by about 0.3 e at most, in perchlorates, where our DFT code's match a calculation with all the electrons."}, "notes": ["A Bader charge is not an oxidation state: in a salt it's usually smaller, and in an alloy it also counts how the atoms share the space.", "Our own script averages the atoms' charges, and gives any maximum of the density on a bond between two like atoms of a non-metal or metalloid to those atoms.", "Electrons between the atoms, as in an electride, count as an atom's unless the density has a maximum there.", "The remaining notes are on the crystal's structure and ground state.", "Without a U, r²SCAN can turn an insulating sulfide or selenide with moments into a metal, as r²SCAN did GaV₄S₈ in our tests, though most such metals had no gap in HSE06 either.", "r²SCAN can give a metal moments that are too large, or that the real one lacks, and can choose the wrong order."], "caution": "The crystal's structure or ground state is in some doubt; see the notes after the results.", "structure": {"cell": {"a": 7.09, "c": 18.134}, "sites": [["Li", "3a", 0, 0, 0], ["Li", "9e", 0.5, 0, 0], ["Mn", "3b", 0, 0, 0.5], ["Ti", "9d", 0.5, 0, 0.5], ["S", "6c", 0, 0, 0.2451], ["S", "18h", 0.1634, 0.8366, 0.0886]], "relaxed_in": "r²SCAN", "starting_structure": "a calculated one from the Alexandria database"}, "values": {"mean_charges_e": {"Li": 0.9, "Mn": 1.29, "Ti": 1.79, "S": -1.29}, "mean_basin_volumes_Å3": {"Li": 3.6, "Mn": 10.5, "Ti": 9.4, "S": 26.3}}, "ground_state": {"method": "r²SCAN", "program": "our DFT code", "energy_above_hull_meV_per_atom": 9, "magnetic_order": "antiferromagnetic", "kind_of_order_is_decided_in_this_method": false}, "notes_on_the_results": {"notes": ["The remaining notes are on the crystal's structure and ground state.", "The magnetic order is undecided, since the lowest states are too close to rank with confidence."]}, "run_times": {"this_property": ["Our DFT code, r²SCAN single point with Bader charges (32 atoms, 512 k-points, spin-polarised): 32 s on 16 vCPUs (AMD EPYC)."]}}